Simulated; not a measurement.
{"material": "amorphous Zr₀.₈Al₀.₂O₁.₉ on GaN", "family": "amorphous insulators on GaN and silicon carbide", "design": {"channel": "GaN", "host": "Zr", "guest": "Al", "share": 0.2, "nitrogen": 0}, "what": "one cell of amorphous Zr₀.₈Al₀.₂O₁.₉", "formula": "Al8Zr32O76", "method": "Quenched from the melt with the learned potential PET-MAD, which also gave the vibrations, and relaxed with its cell in r²SCAN (our DFT code). The gap with vibrations is from one snapshot, so its difference from the gap at rest is noisy. A gap is at Γ. It passes over one filled level for every 20 anions, and up to as many empty ones that are spread over fewer than ten atoms. The optical permittivity is from r²SCAN in VASP.", "check_against_measurements": {"summary": "Barriers for holes were compared with 18 photoemission values from three groups, mostly of simple oxides on GaN. A change of insulator within one group's values was 0.63 eV off, against 1.03 eV for predicting no change, but among the metal oxides alone it was hardly better than predicting no change. Barriers for electrons failed the same check (1.6 eV off, no better than no change), and oxynitrides, the interface's own dipole and the other properties are unchecked.", "properties": {"barrier for holes": {"bar": "missed, with an error in a change of 0.63 eV, where 0.5 was allowed and predicting no change gives 1.03", "least_change_taken_as_resolved": "0.65 eV"}}, "failed": {"barrier for electrons": "an error in a change of 1.63 eV, against a bar of 0.50 and 1.60 for predicting no change"}}, "known_limit": "Against 12 measured cases on GaN and SiC, ten of this method's conduction edges were within about 0.8 eV, as often high as low. MgO's was about 3 eV too low, and that of an oxide of Al and Ti 1.5 eV too high. So a change in the barrier for electrons between insulators was no better than predicting none.", "caveats": ["By our own rule, a cell is partly crystallised if its cations' strongest Bragg peak is over half a perfect crystal's. Glassy ones have 0.15 to 0.4 of it, and some lie between.", "The hybrid's gaps of these glasses can miss those of real films by about 2 eV either way. Silica's is 9.9 eV against a measured 8.9 (Afanas'ev and Stesmans, 2000), and MgO's barriers on GaN are 2.3 eV for holes and 0.1 for electrons, against a measured 1.2 and 2.8 (Supardan and colleagues, 2019)."], "quench_ps": 14.1, "partly_crystallised": false, "density_g_cm3": 4.716, "optical_permittivity_zz": 4.06, "gap_ev": {"r2scan": 4.282, "hse06": 5.377, "dielectric_dependent_pbe0": 6.112, "dielectric_dependent_pbe0_with_vibrations": 5.943}, "cations": {"Al": {"anions_around": 4.25, "median_bond_angstrom": 1.783}, "Zr": {"anions_around": 6.469, "median_bond_angstrom": 2.126}}, "largest_force_left_ev_angstrom": 0.011, "structure_from_learned_potential": {"lattice_angstrom": [[11.524, 0.0, 0.0], [0.0, 11.524, 0.0], [0.0, 0.0, 11.524]], "sites_fractional": [["Al", 0.674, 0.6622, 0.6196], ["O", 0.0848, 0.022, 0.0671], ["O", 0.567, 0.8553, 0.8094], ["O", 0.1576, 0.4032, 0.0948], ["O", 0.817, 0.6838, 0.9567], ["O", 0.5066, 0.0463, 0.7221], ["Zr", 0.2317, 0.4711, 0.2453], ["Al", 0.546, 0.4119, 0.5807], ["O", 0.7892, 0.3115, 0.7419], ["Zr", 0.7411, 0.1921, 0.1369], ["O", 0.4483, 0.7725, 0.0179], ["O", 0.7137, 0.5295, 0.2639], ["Zr", 0.0511, 0.3912, 0.4459], ["Zr", 0.1581, 0.0698, 0.2321], ["O", 0.231, 0.4174, 0.4205], ["O", 0.9922, 0.119, 0.8248], ["O", 0.9203, 0.1948, 0.0853], ["Zr", 0.5992, 0.0927, 0.3686], ["O", 0.2287, 0.6308, 0.3379], ["O", 0.5014, 0.624, 0.8346], ["Zr", 0.1239, 0.5548, 0.9993], ["Al", 0.3368, 0.789, 0.9048], ["O", 0.9186, 0.2871, 0.3344], ["O", 0.7322, 0.7013, 0.7568], ["Al", 0.9039, 0.7568, 0.0604], ["Zr", 0.8285, 0.4313, 0.6295], ["O", 0.0242, 0.3732, 0.655], ["O", 0.1153, 0.2323, 0.2422], ["O", 0.5548, 0.05, 0.1956], ["O", 0.4359, 0.5035, 0.5078], ["O", 0.5641, 0.6617, 0.3693], ["O", 0.9143, 0.5865, 0.6664], ["O", 0.4704, 0.3902, 0.7455], ["O", 0.1561, 0.8689, 0.2039], ["Zr", 0.4705, 0.8835, 0.6616], ["Zr", 0.5455, 0.8826, 0.1359], ["O", 0.5614, 0.7559, 0.5773], ["O", 0.3244, 0.9783, 0.5944], ["O", 0.9029, 0.7828, 0.3721], ["Zr", 0.4383, 0.1493, 0.0636], ["Zr", 0.627, 0.0106, 0.8779], ["O", 0.8975, 0.9048, 0.0997], ["Zr", 0.63, 0.7162, 0.9098], ["O", 0.269, 0.5642, 0.6757], ["O", 0.5865, 0.2574, 0.0625], ["O", 0.9007, 0.8247, 0.6356], ["Zr", 0.0952, 0.5319, 0.7185], ["Al", 0.1326, 0.8701, 0.0527], ["O", 0.3345, 0.8126, 0.7488], ["O", 0.347, 0.7527, 0.4935], ["Al", 0.3704, 0.0273, 0.4574], ["Zr", 0.2465, 0.8072, 0.3332], ["Zr", 0.0845, 0.1928, 0.6713], ["Zr", 0.8672, 0.9203, 0.2665], ["O", 0.6862, 0.8529, 0.2696], ["Zr", 0.9649, 0.7024, 0.5222], ["O", 0.422, 0.8146, 0.2741], ["O", 0.7487, 0.024, 0.7454], ["Zr", 0.9368, 0.0546, 0.9782], ["Zr", 0.9073, 0.7175, 0.7978], ["Zr", 0.741, 0.6914, 0.3301], ["O", 0.5567, 0.2573, 0.6059], ["Zr", 0.8973, 0.1437, 0.4349], ["O", 0.4241, 0.4991, 0.2418], ["O", 0.7738, 0.6735, 0.5034], ["O", 0.7854, 0.2936, 0.5187], ["O", 0.0926, 0.56, 0.5291], ["O", 0.2381, 0.8858, 0.9528], ["O", 0.9915, 0.0226, 0.3431], ["O", 0.6066, 0.417, 0.4318], ["O", 0.4362, 0.4528, 0.9808], ["O", 0.0937, 0.9984, 0.658], ["O", 0.3068, 0.1183, 0.1594], ["O", 0.1214, 0.8014, 0.4795], ["O", 0.7866, 0.0749, 0.2693], ["O", 0.6609, 0.5062, 0.6347], ["Zr", 0.1916, 0.8581, 0.6325], ["O", 0.7039, 0.4553, 0.9477], ["O", 0.2518, 0.5998, 0.1265], ["Zr", 0.5768, 0.3515, 0.9102], ["Zr", 0.7132, 0.1806, 0.6567], ["O", 0.0526, 0.7375, 0.0324], ["O", 0.7539, 0.0806, 0.9933], ["O", 0.8886, 0.477, 0.458], ["O", 0.802, 0.3626, 0.1628], ["O", 0.9566, 0.4956, 0.0644], ["O", 0.9055, 0.1274, 0.614], ["O", 0.2549, 0.9901, 0.3675], ["O", 0.2541, 0.2126, 0.6913], ["O", 0.2895, 0.6431, 0.9255], ["O", 0.189, 0.4579, 0.8561], ["O", 0.6639, 0.8671, 0.0082], ["O", 0.4857, 0.0025, 0.9923], ["O", 0.0644, 0.2165, 0.4963], ["Zr", 0.9977, 0.3415, 0.1624], ["Zr", 0.7595, 0.3817, 0.3517], ["O", 0.4473, 0.1495, 0.4186], ["O", 0.0114, 0.5887, 0.8612], ["O", 0.8413, 0.6849, 0.178], ["O", 0.6599, 0.2434, 0.2955], ["Zr", 0.3625, 0.5179, 0.8187], ["O", 0.6124, 0.1977, 0.8261], ["Zr", 0.9184, 0.9799, 0.7118], ["Zr", 0.2759, 0.5763, 0.4998], ["Zr", 0.4262, 0.2039, 0.7335], ["Al", 0.5132, 0.5169, 0.3666], ["O", 0.608, 0.6284, 0.0754], ["O", 0.4038, 0.2237, 0.907], ["O", 0.0862, 0.7261, 0.6986], ["O", 0.5012, 0.9361, 0.46], ["Al", 0.4886, 0.7832, 0.4265], ["O", 0.9254, 0.8901, 0.8663], ["O", 0.7272, 0.0793, 0.4904], ["Zr", 0.7788, 0.5308, 0.0885], ["Zr", 0.4281, 0.5965, 0.0784], ["O", 0.055, 0.4642, 0.2855]]}, "structure_after_r2scan": {"lattice_angstrom": [[11.372, -0.119, -0.075], [-0.119, 11.609, 0.209], [-0.075, 0.209, 11.609]], "sites_fractional": [["Al", 0.6769, 0.6643, 0.6196], ["O", 0.0872, 0.0226, 0.0619], ["O", 0.5656, 0.8565, 0.8092], ["O", 0.1598, 0.4067, 0.1005], ["O", 0.8171, 0.6838, 0.9579], ["O", 0.5075, 0.0472, 0.7162], ["Zr", 0.2313, 0.4786, 0.2497], ["Al", 0.5429, 0.4144, 0.5821], ["O", 0.786, 0.3108, 0.7391], ["Zr", 0.7393, 0.1889, 0.1383], ["O", 0.4484, 0.7689, 0.0178], ["O", 0.7069, 0.5261, 0.2627], ["Zr", 0.0481, 0.396, 0.4488], ["Zr", 0.1573, 0.069, 0.2285], ["O", 0.2282, 0.4233, 0.4257], ["O", 0.9894, 0.1207, 0.8257], ["O", 0.9196, 0.1932, 0.0867], ["Zr", 0.599, 0.0889, 0.367], ["O", 0.2254, 0.6348, 0.3377], ["O", 0.5001, 0.6238, 0.8375], ["Zr", 0.1235, 0.5547, 0.0001], ["Al", 0.3363, 0.7866, 0.9033], ["O", 0.9177, 0.2879, 0.3375], ["O", 0.7327, 0.702, 0.7567], ["Al", 0.9029, 0.7592, 0.0606], ["Zr", 0.8263, 0.432, 0.6255], ["O", 0.0211, 0.3752, 0.6552], ["O", 0.1144, 0.2279, 0.242], ["O", 0.5617, 0.0483, 0.1917], ["O", 0.4361, 0.5065, 0.5065], ["O", 0.5681, 0.6632, 0.3708], ["O", 0.9113, 0.587, 0.6675], ["O", 0.4699, 0.3911, 0.7459], ["O", 0.1583, 0.8686, 0.2003], ["Zr", 0.4729, 0.884, 0.6587], ["Zr", 0.5466, 0.8819, 0.1341], ["O", 0.5656, 0.76, 0.5772], ["O", 0.3244, 0.9746, 0.5889], ["O", 0.9095, 0.7808, 0.3678], ["Zr", 0.4393, 0.1459, 0.0605], ["Zr", 0.6247, 0.0109, 0.8786], ["O", 0.8981, 0.9045, 0.1016], ["Zr", 0.6312, 0.7176, 0.9085], ["O", 0.2689, 0.5614, 0.6759], ["O", 0.5876, 0.2563, 0.0605], ["O", 0.9058, 0.8277, 0.6365], ["Zr", 0.0925, 0.5317, 0.7206], ["Al", 0.1342, 0.8714, 0.0498], ["O", 0.3342, 0.8132, 0.7477], ["O", 0.3535, 0.7491, 0.4876], ["Al", 0.3701, 0.0279, 0.4536], ["Zr", 0.2493, 0.8091, 0.3329], ["Zr", 0.0802, 0.1959, 0.6752], ["Zr", 0.8695, 0.9204, 0.2671], ["O", 0.6913, 0.8462, 0.2665], ["Zr", 0.9664, 0.7055, 0.5251], ["O", 0.4264, 0.8188, 0.273], ["O", 0.7477, 0.0256, 0.7494], ["Zr", 0.9339, 0.0575, 0.9793], ["Zr", 0.9096, 0.7159, 0.7999], ["Zr", 0.7465, 0.6847, 0.3283], ["O", 0.5524, 0.2606, 0.6081], ["Zr", 0.8995, 0.142, 0.4358], ["O", 0.4246, 0.503, 0.2425], ["O", 0.7764, 0.6789, 0.5039], ["O", 0.785, 0.2932, 0.5193], ["O", 0.0901, 0.5641, 0.5301], ["O", 0.2389, 0.883, 0.9482], ["O", 0.9929, 0.0235, 0.3468], ["O", 0.6056, 0.4164, 0.4346], ["O", 0.4382, 0.4484, 0.9802], ["O", 0.0933, 0.0022, 0.6648], ["O", 0.3078, 0.1182, 0.1582], ["O", 0.1269, 0.8043, 0.4846], ["O", 0.7862, 0.0729, 0.2745], ["O", 0.6602, 0.5092, 0.6337], ["Zr", 0.1866, 0.8637, 0.6383], ["O", 0.7062, 0.4546, 0.9464], ["O", 0.2523, 0.6046, 0.1259], ["Zr", 0.5785, 0.3507, 0.907], ["Zr", 0.7103, 0.1806, 0.6551], ["O", 0.0515, 0.7393, 0.0294], ["O", 0.7506, 0.0805, 0.9963], ["O", 0.8835, 0.481, 0.4539], ["O", 0.8013, 0.3603, 0.1642], ["O", 0.9571, 0.4952, 0.0662], ["O", 0.904, 0.1267, 0.6155], ["O", 0.255, 0.9892, 0.3632], ["O", 0.2529, 0.2129, 0.6926], ["O", 0.2896, 0.6397, 0.9225], ["O", 0.1862, 0.4572, 0.8598], ["O", 0.665, 0.8652, 0.0079], ["O", 0.4834, 0.9992, 0.9934], ["O", 0.0632, 0.2221, 0.5], ["Zr", 0.9979, 0.3396, 0.165], ["Zr", 0.7551, 0.3779, 0.3509], ["O", 0.4487, 0.1498, 0.4133], ["O", 0.0083, 0.5843, 0.862], ["O", 0.8434, 0.6795, 0.1769], ["O", 0.6575, 0.2413, 0.2942], ["Zr", 0.3613, 0.5136, 0.8206], ["O", 0.6098, 0.1952, 0.828], ["Zr", 0.9159, 0.9786, 0.7152], ["Zr", 0.2761, 0.5812, 0.502], ["Zr", 0.4256, 0.2025, 0.7344], ["Al", 0.5156, 0.519, 0.3664], ["O", 0.6095, 0.6228, 0.0702], ["O", 0.4024, 0.2218, 0.9059], ["O", 0.0874, 0.7228, 0.7019], ["O", 0.502, 0.9371, 0.4566], ["Al", 0.4956, 0.7842, 0.4254], ["O", 0.9247, 0.888, 0.8684], ["O", 0.7245, 0.0809, 0.4928], ["Zr", 0.7785, 0.5282, 0.0886], ["Zr", 0.4295, 0.5918, 0.0734], ["O", 0.0539, 0.4618, 0.2854]]}, "run_times": ["r²SCAN and HSE06 on the channel's crystal in our DFT code (4 atoms): 11 s on 16 vCPUs (Intel Xeon).", "melt, quench and vibrations of the glass with PET-MAD, 6 runs (116 atoms): 927 to 3,151 s each on 4 vCPUs (AMD EPYC, Intel Xeon).", "r²SCAN relaxation of the glass in our DFT code, 6 runs (116 atoms): 116 to 660 s each on 16 vCPUs (AMD EPYC, Intel Xeon).", "levels of the glass in our DFT code, once with HSE06 and twice with dielectric-dependent PBE0, 6 runs (116 atoms): 345 to 671 s each on 16 vCPUs (AMD EPYC, Intel Xeon).", "melt and quench of the insulator on the channel with PET-MAD, 10 runs (293 atoms): 1,340 to 3,391 s each on 16 vCPUs (AMD EPYC, Intel Xeon).", "r²SCAN relaxation of the stack in our DFT code, 10 runs (383 atoms): 387 to 665 s each on 16 vCPUs (AMD EPYC, Intel Xeon)."]}